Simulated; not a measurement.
{"material": "amorphous Ta₈₅Al₁₅ oxide", "nominal_atomic_percent": {"Al": 4.48, "O": 70.15, "Ta": 25.37}, "how_its_cells_were_made": "The learned potential PET-MAD-S 1.6 cooled 6 melts of about 100 atoms (starting temperature 4200 to 4400 K) at 92 to 97 K/ps, with its pressure corrected to DFT's, to 45% of their starting temperature, and then to 300 K in a few ps. VASP, in r²SCAN+rVV10 without spin, then relaxed each glass's atoms and volume at 0 K. Springs kept the hot anions from pairing. So fast a quench leaves more disorder than a real glass has, and the composition may really crystallise or unmix.", "cell": "Number 1 of 6. One cell's values scatter about the glass's.", "atoms_in_the_cell": {"Al": 5, "O": 70, "Ta": 25}, "structure": {"method": "A learned potential's quench, last relaxed in r²SCAN+rVV10 by our DFT code.", "cubic_cell_side_angstrom": 11.162, "positions_angstrom": {"Al": [[9.89, 0.01, 1.05], [6.71, 10.46, 1.3], [0.44, 2.05, 6.78], [1.55, 10.09, 2.34], [8.23, 4.38, 4.54]], "O": [[7.81, 9.27, 8.93], [1.06, 8.6, 1.55], [7.33, 2.51, 2.41], [7.83, 5.36, 8.43], [7.31, 5.03, 3.13], [2.54, 9.47, 6.86], [2.78, 3.82, 10.04], [5.77, 4.53, 11.09], [2.58, 7.0, 8.39], [0.97, 0.55, 6.07], [2.81, 0.56, 10.3], [9.08, 5.96, 4.65], [5.22, 4.84, 7.42], [7.61, 0.14, 4.46], [10.27, 8.41, 4.92], [4.51, 2.21, 8.06], [6.21, 1.35, 6.0], [9.7, 3.62, 9.45], [5.14, 1.25, 3.44], [0.32, 3.31, 3.16], [1.48, 2.08, 8.21], [0.7, 5.77, 2.76], [0.66, 6.73, 0.03], [7.5, 6.08, 0.62], [4.37, 9.67, 9.18], [3.18, 10.3, 1.75], [5.05, 3.67, 2.09], [9.78, 0.87, 10.66], [1.03, 3.36, 5.78], [3.89, 0.62, 5.6], [2.06, 9.03, 10.28], [10.0, 1.72, 1.9], [1.46, 9.9, 4.02], [9.08, 2.88, 4.35], [2.92, 4.39, 3.84], [4.68, 2.31, 10.6], [7.44, 4.03, 6.12], [5.92, 9.96, 6.45], [4.48, 8.54, 0.71], [0.59, 0.15, 1.54], [8.76, 7.55, 2.4], [7.71, 8.77, 4.55], [0.86, 6.15, 5.35], [6.63, 6.49, 5.44], [10.02, 0.01, 3.91], [2.95, 7.57, 2.92], [0.5, 2.84, 0.3], [9.9, 2.31, 7.1], [9.94, 9.41, 0.72], [4.76, 3.31, 5.04], [0.09, 7.79, 7.44], [5.9, 7.65, 8.13], [7.55, 2.41, 10.97], [4.11, 9.66, 4.38], [2.82, 2.85, 1.51], [2.34, 1.5, 3.42], [5.79, 7.38, 2.93], [8.22, 0.03, 1.73], [11.12, 9.44, 9.17], [9.61, 7.66, 10.12], [7.12, 8.96, 0.46], [6.46, 0.21, 8.95], [8.77, 7.44, 7.12], [5.91, 10.08, 2.82], [5.44, 11.1, 0.22], [3.16, 5.66, 0.91], [10.01, 5.04, 6.89], [8.99, 4.06, 1.03], [7.09, 2.82, 8.27], [9.43, 10.14, 6.89]], "Ta": [[8.39, 7.67, 0.57], [1.2, 4.53, 4.38], [6.29, 1.87, 9.72], [1.77, 6.71, 1.67], [1.01, 2.06, 2.01], [4.45, 8.71, 2.62], [5.69, 2.99, 6.61], [9.8, 2.7, 11.07], [4.0, 4.06, 0.38], [7.13, 4.18, 1.34], [2.37, 10.69, 5.43], [8.91, 3.77, 7.73], [6.55, 6.1, 7.31], [0.19, 8.53, 10.92], [9.18, 9.95, 5.02], [7.43, 7.08, 3.8], [9.46, 8.75, 8.27], [6.01, 9.58, 8.24], [10.36, 6.75, 5.97], [1.77, 8.51, 8.29], [8.58, 1.43, 3.29], [3.94, 2.69, 3.35], [5.55, 11.04, 4.74], [2.98, 2.14, 9.24], [3.83, 10.17, 10.99]]}}, "density": {"method": "The volume that VASP's r²SCAN+rVV10 gave after the learned potential's quench.", "known_error": "It was 4% from the measured density (root mean square) in 45 oxide glasses and dense films.", "g_per_cm3": 6.9}, "thermal_conductivity": {"method": "Calculated by the harmonic theory of Allen and Feldman, in r²SCAN+rVV10 without spin, by our plane-wave PAW DFT code. That relaxed the cell's atoms again at its volume, to 0.003 eV/Å, and found its force constants by perturbation theory, at 500 eV and Γ. They were interpolated to 4×4×4 wavevectors, with the long-ranged forces of the Born charges. A mode's diffusivity sums its couplings to the others by the heat flux, and we gave that sum's delta function a Gaussian's standard deviation of 1.2 meV, which is four spacings of the lower half of the modes. The modes have Bose–Einstein statistics, and the structure is frozen at every temperature. Anharmonicity, the long free paths of sound waves, any electrons' heat and a film's interfaces are left out.", "known_error": "It usually reads low, and it failed its check on films. For about 55 bulk oxide glasses at room temperature, it gave a median 0.8 of the measured value, and 0.65 to 1.1 for eight in ten. About a quarter of those were measured as diffusivities, which we multiplied by our own heat capacities. For 19 oxide and nitride films the median was 0.8 too, but that range was 0.5 to 1.6, and it predicted the changes between one laboratory's films no better than assuming none. In–Zn and In–Ga–Zn oxides read 0.45 to 0.75, and no oxide of Hf or Zr could be checked. Other temperatures are nearly unchecked, and the cold values can be much lower still, as Si₃N₄'s was at 100 K.", "at_300_k_w_per_m_k": 0.613, "along_x_y_and_z_at_300_k_w_per_m_k": [0.597, 0.634, 0.61], "by_temperature_w_per_m_k": {"100 K": 0.319, "150 K": 0.426, "200 K": 0.506, "250 K": 0.567, "300 K": 0.613, "400 K": 0.675, "500 K": 0.713, "600 K": 0.736}}, "dielectric_response": {"method": "Perturbation theory in r²SCAN+rVV10 by our DFT code, on a shifted 2×2×2 mesh, with the ions' part from the harmonic modes at Γ. One soft mode can dominate that part in a cell.", "known_error": "These weren't themselves checked against measurements. In 356 oxide cells both constants were a median 2% above those of a method in VASP, whose static constant erred by about 25% against measured oxides. That one was 1.6 to 1.8 times too high for five of nine films with much La or Zr, and only 0.4 to 0.6 of the four highest measured constants, those of Nb₂O₅, SrTa₂O₆, LaLuO₃ and a bismuth borate.", "electronic_dielectric_constant": 3.94, "static_dielectric_constant": 17.4, "mean_born_charges_e": {"Al": 3.15, "O": -2.33, "Ta": 5.89}}, "run_times": ["r²SCAN+rVV10 relaxation, perturbation theory with a field and Allen–Feldman sums in our DFT code (100 atoms): 572 s on 16 vCPUs (AMD EPYC)."]}